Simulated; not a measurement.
{"formula": "AgInTeSe", "space_group": "I2_12_12_1", "property": "Seebeck coefficient against doping and temperature", "of": {"carriers": "holes"}, "method": {"name": "Boltzmann equation at a constant relaxation time, on HSE06's bands with spin–orbit coupling, as our own script fitted them to its levels and r²SCAN's", "program": "The DFT code and BoltzTraP2 26.3.1", "known_error": "In our tests on 16 doped crystals with gaps under 1 eV in r²SCAN, it missed 66 measured coefficients by 20 μV/K in the median, and nine in ten by under 70."}, "notes": ["BoltzTraP2 interpolated the bands from 166 k-points that symmetry leaves distinct, and misses further points near the edges by about 2 meV.", "Each mass is that of one parabolic band with as many holes and the same conductivity or Seebeck coefficient. Those are of the holes alone, and count the undoped crystal's own among them.", "The values without an axis are for grains of all orientations side by side.", "While one sign of carrier conducts, the coefficient depends on how the relaxation time changes with energy, and not on its length. The second set of values has scattering in proportion to the density of states, which in doped crystals missed measurements by more, nearly always falling short, and sometimes had the wrong sign.", "The highest power factor is sought among the dopings of 10¹⁷ to 10²¹ per cm³ that give the coefficient the carriers' own sign, and leave the Fermi level within 0.5 eV of the gap.", "Doping only moves the Fermi level in the static crystal's bands, which is crude at 10²¹ per cm³. Phonon drag and polarons are left out, and whether the crystal can be so doped or so heated isn't calculated.", "The remaining notes are on the crystal's structure and ground state.", "r²SCAN+rVV10 puts Cu's and Ag's filled d levels too high, so such a compound's gap is typically 0.6 to 1.1 eV too narrow, and can close.", "With spin–orbit coupling a gap in r²SCAN+rVV10 is usually too narrow, so it needn't be nearer the real one than the gap without."], "caution": "Some of these results are doubtful; see the notes after them.", "structure": {"cell": {"a": 6.239, "b": 6.37, "c": 12.242}, "sites": [["Ag", "4c", 0, 0.25, 0.1101], ["In", "4c", 0, 0.25, 0.6203], ["Te", "4a", 0.7618, 0, 0.25], ["Se", "4b", 0.25, 0.9871, 0]], "relaxed_in": "r²SCAN+rVV10", "starting_structure": "a calculated one from the Materials Project"}, "values": {"net_doping_per_cm3": [1e+18, 1e+19, 1e+20, 1e+21], "seebeck_coefficient_microvolt_per_K": {"300 K": [462, 274, 117, 36], "600 K": [575, 379, 196, 73], "900 K": [530, 442, 253, 105]}, "seebeck_coefficient_with_scattering_by_density_of_states_microvolt_per_K": {"300 K": [351, 178, 69, 2], "600 K": [481, 292, 126, 10], "900 K": [-289, 327, 172, 27]}, "seebeck_coefficient_by_axis_microvolt_per_K": {"a": {"300 K": [452, 268, 117, 35], "600 K": [572, 376, 195, 72], "900 K": [527, 440, 252, 104]}, "b": {"300 K": [474, 282, 117, 40], "600 K": [579, 382, 198, 81], "900 K": [541, 448, 259, 114]}, "c": {"300 K": [462, 274, 118, 32], "600 K": [575, 379, 195, 66], "900 K": [522, 438, 249, 95]}}, "conductivity_over_relaxation_time_1e18_per_ohm_m_s": {"300 K": [0.046, 0.44, 4.2, 32], "600 K": [0.041, 0.41, 3.9, 30], "900 K": [0.041, 0.37, 3.5, 28]}, "conductivity_over_relaxation_time_by_axis_1e18_per_ohm_m_s": {"a": {"300 K": [0.049, 0.47, 4.3, 32], "600 K": [0.042, 0.42, 4.0, 30], "900 K": [0.041, 0.37, 3.6, 28]}, "b": {"300 K": [0.042, 0.42, 4.1, 32], "600 K": [0.04, 0.4, 3.9, 31], "900 K": [0.04, 0.36, 3.5, 29]}, "c": {"300 K": [0.046, 0.44, 4.2, 32], "600 K": [0.041, 0.41, 3.9, 29], "900 K": [0.04, 0.36, 3.5, 26]}}, "undoped_seebeck_coefficient_microvolt_per_K": {"600 K": -497, "900 K": -330}, "undoped_seebeck_coefficient_with_scattering_by_density_of_states_microvolt_per_K": {"600 K": -676, "900 K": -445}, "undoped_seebeck_coefficient_by_axis_microvolt_per_K": {"a": {"600 K": -499, "900 K": -332}, "b": {"600 K": -488, "900 K": -320}, "c": {"600 K": -504, "900 K": -338}}, "undoped_conductivity_over_relaxation_time_1e18_per_ohm_m_s": {"600 K": 0.0012, "900 K": 0.032}, "undoped_conductivity_over_relaxation_time_by_axis_1e18_per_ohm_m_s": {"a": {"600 K": 0.0013, "900 K": 0.033}, "b": {"600 K": 0.0012, "900 K": 0.03}, "c": {"600 K": 0.0013, "900 K": 0.033}}, "undoped_carriers_of_each_sign_per_cm3": {"600 K": 4200000000000000.0, "900 K": 1.2e+17}, "fermi_level_below_the_valence_band_top_eV": {"300 K": [-0.06, 0.0, 0.1, 0.33], "600 K": [-0.2, -0.08, 0.06, 0.31], "900 K": [-0.36, -0.18, 0.01, 0.28]}, "conductivity_mass_in_electron_masses": {"300 K": [0.62, 0.63, 0.67, 0.88], "600 K": [0.69, 0.69, 0.72, 0.93], "900 K": [0.77, 0.77, 0.79, 1.0]}, "seebeck_mass_in_electron_masses": {"300 K": [0.79, 0.83, 0.94, 1.2], "600 K": [0.94, 0.95, 1.0, 1.3], "900 K": [1.0, 1.0, 1.1, 1.3]}, "highest_power_factor_over_relaxation_time_1e10_W_per_m_K2_s": {"300 K": 5.8, "600 K": 17, "900 K": 32}, "doping_at_that_power_factor_per_cm3": {"300 K": 1e+20, "600 K": 3e+20, "900 K": 6e+20}, "seebeck_coefficient_at_that_power_factor_microvolt_per_K": {"300 K": 119, "600 K": 118, "900 K": 133}, "gap_of_these_bands_eV": 0.81}, "ground_state": {"method": "r²SCAN+rVV10", "program": "dft", "energy_above_hull_meV_per_atom": 11, "magnetic_order": "none"}, "notes_on_the_results": {"notes": ["The bands are r²SCAN's, corrected by a fit to HSE06's own levels at 36 k-points. Near the edges the fit misses a point that is left out of it by about 4 meV, on average.", "The bands have a gap of 0.81 eV, against a gap of 0.37 eV in r²SCAN with spin–orbit coupling. HSE06 was made self-consistent on a thin k-mesh, which can widen a narrow gap by about 0.05 eV.", "Within 0.3 eV of their top, the valence bands have maxima at Γ (one valley) and at Γ (one valley, 0.04 eV lower).", "The undoped crystal's own electrons and holes change the coefficient by 10 μV/K or more up to 10¹⁸ per cm³ at 900 K, and the second set's often at heavier doping and lower temperature too. Those values hang on the gap, and on giving electrons and holes the same relaxation time.", "The undoped values hang on the gap, and the coefficient above all on the assumption that electrons and holes have the same relaxation time. At 600 K they hold only for a perfect crystal, since a real one's defects can outnumber so few carriers. At 300 K the gap is too wide for the sums to give them."]}, "run_times": {"this_property": ["r²SCAN single point, 2 runs (8 atoms): 9 s (36 k-points) and 19 s (147 k-points) on 4 vCPUs (AMD EPYC).", "r²SCAN single point with band energies, 2 runs (8 atoms, 96 k-points): 11 s (bands at 4 k-points) and 33 s (bands at 95 k-points) on 4 vCPUs (AMD EPYC).", "r²SCAN+SOC single point with band energies, 5 runs (8 atoms, 75 k-points): from 17 s (bands at 6 k-points) to 48 s (bands at 77 k-points) on 16 vCPUs (AMD EPYC), summing to 2.7 min.", "Gaussian-process model of a hybrid's correction to the bands, 3 runs: 2 s each on 4 vCPUs (AMD EPYC), summing to 6 s.", "HSE06+SOC single point with band energies, 2 runs (8 atoms, 16 k-points, light settings): 3.7 min (bands at 12 k-points) and 4.7 min (bands at 18 k-points) on 16 vCPUs (AMD EPYC).", "BoltzTraP2, band interpolation and Boltzmann transport (8 atoms, 8 bands, 166 irreducible k-points): 11 s on 4 vCPUs (AMD EPYC).", "BoltzTraP2, band interpolation and search for valleys (8 atoms, 8 bands, 166 irreducible k-points): 11 s on 4 vCPUs (AMD EPYC).", "Together these used 3.1 vCPU-hours."]}}